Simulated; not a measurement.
{"material": "amorphous SiO₂/largely crystalline HfO₂ with an oxide layer of 75% V and 25% W", "family": "dipole layers between amorphous silica and largely crystalline hafnia", "design": {"dopant": "W", "codopant": "V", "share": 75}, "added_cations_1e14_per_cm2": {"V": 5.44, "W": 1.81}, "method": "Learned potentials made this structure. NEP89 quenched the two films, and PET-MAD relaxed them, and then, with every mass set to 25 u, melted the middle of the stack at 5000 K, held it at 3200 K for 4.5 ps, cooled it to 1400 K in 9 ps and then to 100 K, and relaxed it. r²SCAN at 500 eV (PAW, Γ point, dipole correction) then relaxed it for up to 12 steps, towards 0.12 eV/Å. Atoms tagged 0 stayed where the potentials put them, and those tagged 2 moved as one body. The undoped stacks' and crystalline oxides' values were calculated beforehand in the DFT code, with the same PAW files. A threshold shift is the vacuum step of a blank, which is the same stack with a layer of HfO₂, less this stack's.", "check_against_measurements": "This method missed its check: for six elements, differences between mean shifts were 0.32 V off, where 0.25 was allowed and predicting no change gives 0.44. That supports a large change's direction, and not its size. The other quantities are unchecked. No measured shift was compared for V. No measured shift was compared for W.", "limits": "There is no silicon channel, gate metal or fixed charge, and the layer was put at the interface by hand. The potentials have no explicit long-range electrostatics. PET-MAD's energies favour large dipoles more than r²SCAN's do, so it probably exaggerates differences between layers. The slab's free faces can set its gap. The melt's height is fixed by an assumed volume for each oxide, which the added thickness mostly repeats.", "note": "This is one small glass. Its step scatters from glass to glass by 0.6 to 1.2 V, depending on the layer, so only the mean of many is a prediction. A state's shares are as the DFT code divides it among the atoms, and another division would give other shares.", "zero_of_the_shifts": "The blank only adds HfO₂ to HfO₂, which should shift nothing, yet its vacuum step lies 0.26 ± 0.05 V from that of the stack with no layer, for an unknown cause. So the zero of these shifts is unsure by about that much, and those from the blank were mostly more negative than the measured ones. This layer's mean shift is negative from the blank and positive from the stack with no layer, so the calculation doesn't show which way it moves a threshold.", "threshold_shift_of_all_cells_V": {"mean": -0.19, "standard_error": 0.072, "cells": 119, "mean_from_the_stack_with_no_layer": 0.081}, "r2SCAN": {"vacuum_step_hafnia_less_silica_eV": -0.628, "slab_gap_eV": 1.455, "highest_filled_state_shares": {"O": 0.95, "Si": 0.0, "Hf": 0.04, "V": 0.0, "W": 0.0}, "lowest_empty_state_shares": {"O": 0.27, "Si": 0.0, "Hf": 0.03, "V": 0.7, "W": 0.0}, "threshold_shift_V": -0.398, "largest_force_left_eV_per_angstrom": 0.092, "dopants": {"V": {"effective_coordination_number": 3.98, "oxygen_bond_angstrom": 1.746, "share_of_its_oxygens_on_Si": 0.2, "share_of_its_oxygens_on_Hf": 0.72}, "W": {"effective_coordination_number": 4.18, "oxygen_bond_angstrom": 1.806, "share_of_its_oxygens_on_Si": 0.22, "share_of_its_oxygens_on_Hf": 0.56}}, "Si_O_Si_bridges": 43, "oxygens_on_one_Si": 10, "O_O_bonds": 0}, "structure_from_the_learned_potentials": {"cell_angstrom": [10.5, 10.5, 30.0], "elements": "O Si O Si O O O O O O Si O Si O O O O Si O Si O O O Si O O Si O O O O Si Si Si O O Si O Si O O O O O O O Si Si Si O Si O Si Si O Si O O O O Si O Si Si O O O O O O Si O O Hf O O O O O O O Hf O O Hf O O Hf Hf Hf Hf O O O O O Hf O O O O O Hf O Hf Hf Hf O Hf O Hf Hf O O O Hf O Hf Hf O O O O Hf O O O O O O Hf O O Hf O O Hf O O Hf Hf O O O V V O V O O O V O O V V W O W O O O O O O O O O O O O O O", "tags": "10001100010110110101101110011001111100011100111000100111100001000000010011211212221112221112221121211221212112211211211221221222211222112112221111111111111111111111111111111", "positions_angstrom": [[0.799, 2.39, 10.662], [8.499, 0.38, 6.359], [6.005, 5.307, 7.951], [9.253, 5.872, 6.894], [6.066, 8.197, 19.569], [6.781, 3.403, 9.952], [2.183, 1.842, 8.14], [8.112, 10.235, 7.802], [0.698, 2.908, 6.22], [6.924, 8.744, 9.117], [9.8, 2.844, 7.067], [7.901, 6.663, 10.484], [0.948, 1.589, 9.224], [5.594, 0.103, 7.333], [9.848, 2.817, 12.882], [8.728, 1.87, 10.718], [1.512, 9.627, 7.808], [6.737, 0.382, 13.227], [10.091, 1.973, 8.403], [8.299, 7.827, 9.382], [4.361, 4.263, 9.683], [7.318, 10.379, 5.347], [6.444, 0.86, 9.732], [4.134, 5.182, 11.009], [6.6, 1.625, 12.175], [7.854, 5.862, 6.062], [1.434, 7.113, 6.045], [10.266, 0.222, 11.997], [3.044, 8.63, 9.666], [1.994, 0.681, 5.779], [9.397, 4.352, 7.433], [0.158, 9.592, 10.832], [10.076, 1.827, 11.62], [8.902, 4.017, 13.484], [1.207, 8.465, 11.371], [2.99, 9.377, 14.911], [5.011, 2.874, 6.144], [5.503, 6.865, 5.844], [4.252, 7.87, 5.852], [7.682, 9.656, 12.616], [1.584, 6.064, 12.993], [0.87, 0.083, 9.783], [9.069, 6.907, 8.158], [4.816, 9.271, 5.136], [9.419, 8.796, 10.117], [3.099, 6.4, 10.77], [7.166, 5.934, 11.726], [2.5, 8.381, 8.2], [2.096, 2.129, 6.535], [8.59, 2.023, 6.337], [2.743, 7.962, 11.104], [5.71, 4.23, 5.563], [5.738, 3.947, 8.828], [0.279, 6.52, 13.801], [9.841, 7.606, 12.925], [7.14, 1.98, 10.676], [9.792, 5.255, 14.019], [1.685, 7.072, 7.664], [0.053, 6.23, 5.926], [9.991, 10.393, 6.053], [1.025, 9.971, 6.278], [7.942, 4.611, 12.284], [6.66, 10.376, 8.515], [6.28, 5.552, 6.35], [3.852, 8.416, 7.319], [5.303, 1.534, 5.262], [3.381, 3.003, 6.11], [5.571, 2.79, 7.689], [1.128, 8.597, 5.45], [6.239, 5.846, 16.535], [5.718, 0.02, 5.71], [2.946, 6.941, 5.359], [0.488, 2.233, 19.334], [6.438, 1.321, 20.591], [6.378, 9.222, 23.044], [7.822, 3.243, 17.821], [1.977, 10.156, 19.091], [6.375, 3.976, 23.046], [8.139, 7.738, 20.912], [8.128, 3.65, 24.856], [8.127, 8.901, 24.857], [4.625, 5.09, 23.339], [9.799, 10.346, 19.199], [4.48, 9.448, 17.559], [9.783, 1.151, 20.745], [9.876, 9.224, 23.041], [1.134, 1.207, 24.804], [8.126, 10.339, 23.331], [1.588, 6.031, 16.743], [2.842, 1.07, 20.643], [9.454, 7.748, 16.784], [9.879, 1.249, 22.85], [4.628, 1.207, 24.803], [2.874, 3.977, 23.046], [4.902, 6.124, 18.98], [9.572, 1.443, 16.609], [4.628, 10.338, 23.332], [4.649, 0.363, 21.188], [1.125, 3.648, 24.864], [9.788, 4.576, 19.394], [7.576, 8.242, 17.518], [6.377, 6.5, 22.854], [2.876, 7.754, 24.436], [8.079, 0.023, 21.194], [2.876, 2.501, 24.431], [0.536, 0.654, 17.646], [9.877, 2.503, 24.432], [3.709, 8.545, 12.241], [7.781, 2.035, 16.056], [1.122, 8.901, 24.858], [1.126, 5.088, 23.338], [9.695, 6.462, 20.682], [6.852, 0.314, 18.989], [2.879, 1.254, 22.844], [8.433, 8.338, 15.019], [4.303, 4.241, 19.513], [4.622, 3.648, 24.86], [7.919, 9.123, 19.405], [5.554, 7.571, 17.593], [9.88, 3.973, 23.045], [8.12, 1.211, 24.801], [0.994, 5.068, 21.068], [1.133, 6.46, 24.808], [1.125, 10.34, 23.331], [8.32, 2.536, 20.494], [2.881, 6.504, 22.852], [2.875, 9.228, 23.049], [9.876, 6.499, 22.854], [8.128, 6.459, 24.809], [1.867, 4.691, 18.422], [6.356, 6.48, 20.664], [6.375, 1.25, 22.845], [4.628, 8.897, 24.857], [6.378, 7.751, 24.436], [5.279, 10.225, 13.512], [8.098, 5.234, 21.254], [9.877, 7.756, 24.433], [6.066, 3.254, 19.851], [0.879, 7.959, 20.674], [6.375, 2.502, 24.429], [8.129, 5.089, 23.336], [4.627, 6.457, 24.813], [4.212, 1.458, 18.974], [4.82, 5.189, 21.237], [0.958, 4.005, 19.683], [4.776, 5.05, 16.302], [5.411, 8.237, 15.425], [0.97, 8.615, 19.145], [7.144, 6.974, 13.021], [7.325, 5.535, 19.021], [0.633, 7.236, 15.222], [3.079, 5.271, 13.79], [8.085, 3.452, 14.757], [2.511, 1.06, 16.822], [8.292, 8.212, 13.391], [7.848, 3.947, 19.319], [4.21, 0.693, 17.361], [3.738, 6.424, 16.682], [4.314, 8.709, 14.087], [10.16, 5.957, 17.114], [2.722, 3.095, 20.331], [4.466, 3.846, 17.492], [3.515, 4.381, 12.311], [4.571, 4.422, 14.737], [2.086, 4.831, 15.176], [0.224, 9.284, 17.094], [9.697, 7.768, 18.927], [1.091, 0.371, 21.306], [5.583, 1.411, 16.482], [1.829, 7.493, 18.236], [3.864, 6.747, 13.933], [5.619, 5.705, 11.402], [7.442, 0.779, 14.592]]}, "structure_after_r2SCAN": {"cell_angstrom": [10.5, 10.5, 30.0], "elements": "O Si O Si O O O O O O Si O Si O O O O Si O Si O O O Si O O Si O O O O Si Si Si O O Si O Si O O O O O O O Si Si Si O Si O Si Si O Si O O O O Si O Si Si O O O O O O Si O O Hf O O O O O O O Hf O O Hf O O Hf Hf Hf Hf O O O O O Hf O O O O O Hf O Hf Hf Hf O Hf O Hf Hf O O O Hf O Hf Hf O O O O Hf O O O O O O Hf O O Hf O O Hf O O Hf Hf O O O V V O V O O O V O O V V W O W O O O O O O O O O O O O O O", "tags": "10001100010110110101101110011001111100011100111000100111100001000000010011211212221112221112221121211221212112211211211221221222211222112112221111111111111111111111111111111", "positions_angstrom": [[0.789, 2.41, 10.663], [8.499, 0.38, 6.359], [6.005, 5.307, 7.951], [9.253, 5.872, 6.894], [5.906, 8.431, 19.517], [6.803, 3.43, 9.929], [2.183, 1.842, 8.14], [8.112, 10.235, 7.802], [0.698, 2.908, 6.22], [6.909, 8.753, 9.11], [9.8, 2.844, 7.067], [7.873, 6.694, 10.465], [0.947, 1.603, 9.227], [5.594, 0.103, 7.333], [9.795, 2.857, 12.869], [8.718, 1.878, 10.708], [1.512, 9.627, 7.808], [6.647, 0.494, 13.21], [10.091, 1.973, 8.403], [8.291, 7.842, 9.366], [4.357, 4.254, 9.69], [7.318, 10.379, 5.347], [6.453, 0.872, 9.724], [4.106, 5.201, 10.997], [6.556, 1.731, 12.15], [7.854, 5.862, 6.062], [1.434, 7.113, 6.045], [10.251, 0.248, 11.989], [3.042, 8.664, 9.655], [1.994, 0.681, 5.779], [9.397, 4.352, 7.433], [0.136, 9.619, 10.823], [10.058, 1.856, 11.617], [8.873, 4.088, 13.457], [1.185, 8.485, 11.343], [2.863, 9.521, 14.805], [5.011, 2.874, 6.144], [5.503, 6.865, 5.844], [4.252, 7.87, 5.852], [7.597, 9.773, 12.59], [1.548, 6.21, 12.975], [0.86, 0.099, 9.776], [9.069, 6.907, 8.158], [4.816, 9.271, 5.136], [9.396, 8.822, 10.107], [3.079, 6.424, 10.727], [7.131, 5.982, 11.704], [2.5, 8.381, 8.2], [2.096, 2.129, 6.535], [8.59, 2.023, 6.337], [2.718, 7.982, 11.077], [5.71, 4.23, 5.563], [5.738, 3.947, 8.828], [0.212, 6.633, 13.761], [9.748, 7.688, 12.876], [7.135, 2.008, 10.656], [9.791, 5.318, 13.965], [1.685, 7.072, 7.664], [0.053, 6.23, 5.926], [9.991, 10.393, 6.053], [1.025, 9.971, 6.278], [7.923, 4.678, 12.254], [6.66, 10.376, 8.515], [6.28, 5.552, 6.35], [3.852, 8.416, 7.319], [5.303, 1.534, 5.262], [3.381, 3.003, 6.11], [5.571, 2.79, 7.689], [1.128, 8.597, 5.45], [6.104, 6.06, 16.508], [5.718, 0.02, 5.71], [2.946, 6.941, 5.359], [0.316, 2.453, 19.297], [6.255, 1.546, 20.541], [6.186, 9.46, 22.998], [7.635, 3.468, 17.768], [1.787, 10.362, 19.039], [6.184, 4.213, 22.999], [7.969, 7.957, 20.866], [7.937, 3.887, 24.81], [7.936, 9.138, 24.81], [4.434, 5.327, 23.292], [9.645, 10.541, 19.166], [4.308, 9.661, 17.509], [9.602, 1.367, 20.7], [9.685, 9.461, 22.994], [0.943, 1.445, 24.757], [7.935, 10.576, 23.284], [1.474, 6.229, 16.727], [2.659, 1.3, 20.604], [9.311, 7.932, 16.759], [9.688, 1.486, 22.803], [4.437, 1.445, 24.757], [2.683, 4.214, 23.0], [4.737, 6.359, 18.942], [9.34, 1.597, 16.619], [4.437, 10.575, 23.285], [4.467, 0.596, 21.138], [0.934, 3.885, 24.817], [9.618, 4.801, 19.335], [7.428, 8.459, 17.468], [6.186, 6.737, 22.808], [2.685, 7.991, 24.389], [7.895, 0.247, 21.14], [2.685, 2.738, 24.384], [0.362, 0.85, 17.589], [9.686, 2.74, 24.385], [3.695, 8.597, 12.183], [7.584, 2.208, 16.032], [0.931, 9.138, 24.811], [0.935, 5.325, 23.292], [9.502, 6.68, 20.647], [6.692, 0.553, 18.935], [2.688, 1.491, 22.797], [8.309, 8.448, 14.958], [4.11, 4.482, 19.48], [4.431, 3.885, 24.813], [7.75, 9.346, 19.359], [5.395, 7.795, 17.559], [9.689, 4.21, 22.998], [7.928, 1.448, 24.754], [0.809, 5.263, 21.024], [0.942, 6.697, 24.761], [0.934, 10.577, 23.284], [8.143, 2.757, 20.426], [2.69, 6.741, 22.805], [2.684, 9.465, 23.002], [9.685, 6.737, 22.807], [7.937, 6.697, 24.763], [1.736, 4.909, 18.388], [6.17, 6.71, 20.624], [6.184, 1.487, 22.798], [4.437, 9.134, 24.81], [6.186, 7.989, 24.389], [5.175, 10.358, 13.437], [7.91, 5.455, 21.198], [9.686, 7.993, 24.386], [5.88, 3.477, 19.803], [0.689, 8.178, 20.639], [6.184, 2.74, 24.382], [7.937, 5.327, 23.29], [4.436, 6.694, 24.767], [4.017, 1.66, 18.921], [4.634, 5.414, 21.186], [0.776, 4.222, 19.629], [4.642, 5.269, 16.276], [5.308, 8.428, 15.389], [0.789, 8.833, 19.11], [7.074, 7.054, 12.974], [7.147, 5.759, 18.972], [0.528, 7.376, 15.172], [3.025, 5.398, 13.783], [8.014, 3.578, 14.722], [2.322, 1.257, 16.751], [8.201, 8.31, 13.336], [7.662, 4.166, 19.268], [4.022, 0.905, 17.306], [3.607, 6.662, 16.653], [4.217, 8.848, 14.035], [10.036, 6.149, 17.082], [2.545, 3.311, 20.291], [4.343, 4.07, 17.472], [3.465, 4.461, 12.317], [4.524, 4.569, 14.728], [2.043, 4.992, 15.185], [0.054, 9.488, 17.035], [9.527, 7.977, 18.883], [0.905, 0.595, 21.254], [5.4, 1.625, 16.434], [1.651, 7.715, 18.19], [3.811, 6.876, 13.926], [5.591, 5.724, 11.378], [7.304, 0.903, 14.594]]}, "run_times": ["melt and quench of 2 cells with the learned potential PET-MAD, 64 runs (173 atoms): 3,516 to 6,441 s each on 4 vCPUs (AMD EPYC).", "r²SCAN relaxation, 128 runs (173 atoms): 107 to 1,546 s each on 16 vCPUs (AMD EPYC, Intel Xeon).", "HSE06 single point, 4 runs (173 atoms): 647 to 3,188 s each on 16 vCPUs (AMD EPYC, Intel Xeon)."]}